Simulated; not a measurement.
{"material": "amorphous Zr₀.₇Al₀.₃O₁.₁₃N₀.₄₈ on 4H-SiC", "family": "amorphous insulators on GaN and silicon carbide", "design": {"channel": "4H-SiC", "host": "Zr", "guest": "Al", "share": 0.3, "nitrogen": 0.3}, "what": "one periodic stack of amorphous Zr₀.₇Al₀.₃O₁.₁₃N₀.₄₈ and 4H-SiC(0001), with two interfaces", "formula": "Al12Zr28C120H24N22O53Si120", "method": "Quenched from the melt with the learned potential PET-MAD, and partly relaxed in r²SCAN with the channel's inner planes held. The barriers use this stack's line-up, HSE06 edges for the channel, and dielectric-dependent PBE0 edges for the vibrating glass. The channel is two mirrored halves, whose backs are capped with hydrogen and face each other across a gap.", "check_against_measurements": {"summary": "Barriers for holes were compared with 18 photoemission values from three groups, mostly of simple oxides on GaN. A change of insulator within one group's values was 0.63 eV off, against 1.03 eV for predicting no change, but among the metal oxides alone it was hardly better than predicting no change. Barriers for electrons failed the same check (1.6 eV off, no better than no change), and oxynitrides, the interface's own dipole and the other properties are unchecked.", "properties": {"barrier for holes": {"bar": "missed, with an error in a change of 0.63 eV, where 0.5 was allowed and predicting no change gives 1.03", "least_change_taken_as_resolved": "0.65 eV"}}, "failed": {"barrier for electrons": "an error in a change of 1.63 eV, against a bar of 0.50 and 1.60 for predicting no change"}}, "known_limit": "Against 12 measured cases on GaN and SiC, ten of this method's conduction edges were within about 0.8 eV, as often high as low. MgO's was about 3 eV too low, and that of an oxide of Al and Ti 1.5 eV too high. So a change in the barrier for electrons between insulators was no better than predicting none.", "caveats": ["By our own rule, a cell is partly crystallised if its cations' strongest Bragg peak is over half a perfect crystal's. Glassy ones have 0.15 to 0.4 of it, and some lie between.", "The hybrid's gaps of these glasses can miss those of real films by about 2 eV either way. Silica's is 9.9 eV against a measured 8.9 (Afanas'ev and Stesmans, 2000), and MgO's barriers on GaN are 2.3 eV for holes and 0.1 for electrons, against a measured 1.2 and 2.8 (Supardan and colleagues, 2019)."], "quench_ps": 13.8, "partly_crystallised": false, "strongest_bragg_peak_of_the_cations": 0.324, "barriers_ev": {"electrons": -0.385, "holes": 1.446}, "r2scan_gap_at_one_k_point_ev": 2.099, "largest_force_left_ev_angstrom": 0.073, "structure_from_learned_potential": {"lattice_angstrom": [[9.228, 5.328, 0.0], [-9.228, 5.328, 0.0], [0.0, 0.0, 45.785]], "sites_fractional": [["Si", 0.9937, 0.4978, 0.5979], ["Si", 0.1591, 0.8323, 0.5973], ["Si", 0.9903, 0.9954, 0.599], ["Si", 0.1597, 0.3286, 0.5987], ["Si", 0.3275, 0.6659, 0.5988], ["Si", 0.3282, 0.1629, 0.5984], ["Si", 0.4967, 0.496, 0.6005], ["Si", 0.6594, 0.8286, 0.5977], ["Si", 0.4954, 0.9988, 0.5979], ["Si", 0.6635, 0.3334, 0.5977], ["Si", 0.8294, 0.6645, 0.5985], ["Si", 0.8248, 0.1644, 0.5992], ["C", 0.1617, 0.6657, 0.5846], ["C", 0.3276, 0.9975, 0.5843], ["C", 0.1598, 0.1621, 0.5854], ["C", 0.3297, 0.4975, 0.586], ["C", 0.4947, 0.8305, 0.5845], ["C", 0.4954, 0.3313, 0.5852], ["C", 0.6616, 0.6623, 0.5853], ["C", 0.8268, 0.9974, 0.5849], ["C", 0.6618, 0.1667, 0.5841], ["C", 0.8291, 0.4994, 0.5843], ["C", 0.9932, 0.8316, 0.5845], ["C", 0.9951, 0.3308, 0.5851], ["Si", 0.1662, 0.6666, 0.5435], ["Si", 0.3325, 0.9998, 0.5434], ["Si", 0.1652, 0.1657, 0.5438], ["Si", 0.333, 0.4996, 0.5441], ["Si", 0.4991, 0.8328, 0.5435], ["Si", 0.4992, 0.3331, 0.5438], ["Si", 0.6655, 0.6655, 0.5438], ["Si", 0.8323, 0.9997, 0.5437], ["Si", 0.6661, 0.1668, 0.5434], ["Si", 0.8326, 0.4999, 0.5433], ["Si", 0.9987, 0.8332, 0.5434], ["Si", 0.9992, 0.3328, 0.5438], ["C", 0.1667, 0.5, 0.5299], ["C", 0.3333, 0.8333, 0.5299], ["C", 0.1667, 1.0, 0.5299], ["C", 0.3333, 0.3333, 0.5299], ["C", 0.5, 0.6667, 0.5299], ["C", 0.5, 0.1667, 0.5299], ["C", 0.6667, 0.5, 0.5299], ["C", 0.8333, 0.8333, 0.5299], ["C", 0.6667, 1.0, 0.5299], ["C", 0.8333, 0.3333, 0.5299], ["C", 0.0, 0.6667, 0.5299], ["C", 0.0, 0.1667, 0.5299], ["Si", 0.1667, 0.5, 0.4886], ["Si", 0.3333, 0.8333, 0.4886], ["Si", 0.1667, 1.0, 0.4886], ["Si", 0.3333, 0.3333, 0.4886], ["Si", 0.5, 0.6667, 0.4886], ["Si", 0.5, 0.1667, 0.4886], ["Si", 0.6667, 0.5, 0.4886], ["Si", 0.8333, 0.8333, 0.4886], ["Si", 0.6667, 1.0, 0.4886], ["Si", 0.8333, 0.3333, 0.4886], ["Si", 0.0, 0.6667, 0.4886], ["Si", 0.0, 0.1667, 0.4886], ["C", 0.1667, 0.6667, 0.4748], ["C", 0.3333, 0.0, 0.4748], ["C", 0.1667, 0.1667, 0.4748], ["C", 0.3333, 0.5, 0.4748], ["C", 0.5, 0.8333, 0.4748], ["C", 0.5, 0.3333, 0.4748], ["C", 0.6667, 0.6667, 0.4748], ["C", 0.8333, 0.0, 0.4748], ["C", 0.6667, 0.1667, 0.4748], ["C", 0.8333, 0.5, 0.4748], ["C", 0.0, 0.8333, 0.4748], ["C", 0.0, 0.3333, 0.4748], ["Si", 0.1667, 0.6667, 0.4335], ["Si", 0.3333, 0.0, 0.4335], ["Si", 0.1667, 0.1667, 0.4335], ["Si", 0.3333, 0.5, 0.4335], ["Si", 0.5, 0.8333, 0.4335], ["Si", 0.5, 0.3333, 0.4335], ["Si", 0.6667, 0.6667, 0.4335], ["Si", 0.8333, 0.0, 0.4335], ["Si", 0.6667, 0.1667, 0.4335], ["Si", 0.8333, 0.5, 0.4335], ["Si", 0.0, 0.8333, 0.4335], ["Si", 0.0, 0.3333, 0.4335], ["C", 1.0, 0.5, 0.4199], ["C", 0.1667, 0.8333, 0.4199], ["C", 0.0, 0.0, 0.4199], ["C", 0.1667, 0.3333, 0.4199], ["C", 0.3333, 0.6667, 0.4199], ["C", 0.3333, 0.1667, 0.4199], ["C", 0.5, 0.5, 0.4199], ["C", 0.6667, 0.8333, 0.4199], ["C", 0.5, 1.0, 0.4199], ["C", 0.6667, 0.3333, 0.4199], ["C", 0.8333, 0.6667, 0.4199], ["C", 0.8333, 0.1667, 0.4199], ["Si", 1.0, 0.5, 0.3786], ["Si", 0.1667, 0.8333, 0.3786], ["Si", 0.0, 0.0, 0.3786], ["Si", 0.1667, 0.3333, 0.3786], ["Si", 0.3333, 0.6667, 0.3786], ["Si", 0.3333, 0.1667, 0.3786], ["Si", 0.5, 0.5, 0.3786], ["Si", 0.6667, 0.8333, 0.3786], ["Si", 0.5, 1.0, 0.3786], ["Si", 0.6667, 0.3333, 0.3786], ["Si", 0.8333, 0.6667, 0.3786], ["Si", 0.8333, 0.1667, 0.3786], ["C", 0.1667, 0.6667, 0.3648], ["C", 0.3333, 0.0, 0.3648], ["C", 0.1667, 0.1667, 0.3648], ["C", 0.3333, 0.5, 0.3648], ["C", 0.5, 0.8333, 0.3648], ["C", 0.5, 0.3333, 0.3648], ["C", 0.6667, 0.6667, 0.3648], ["C", 0.8333, 0.0, 0.3648], ["C", 0.6667, 0.1667, 0.3648], ["C", 0.8333, 0.5, 0.3648], ["C", 0.0, 0.8333, 0.3648], ["C", 0.0, 0.3333, 0.3648], ["H", 0.1667, 0.6667, 0.3414], ["H", 0.3333, 0.0, 0.3414], ["H", 0.1667, 0.1667, 0.3414], ["H", 0.3333, 0.5, 0.3414], ["H", 0.5, 0.8333, 0.3414], ["H", 0.5, 0.3333, 0.3414], ["H", 0.6667, 0.6667, 0.3414], ["H", 0.8333, 0.0, 0.3414], ["H", 0.6667, 0.1667, 0.3414], ["H", 0.8333, 0.5, 0.3414], ["H", 0.0, 0.8333, 0.3414], ["H", 0.0, 0.3333, 0.3414], ["Si", 0.0037, 0.5036, 0.9988], ["Si", 0.1694, 0.8365, 0.0024], ["Si", 0.0067, 0.0061, 0.9985], ["Si", 0.1708, 0.3382, 0.998], ["Si", 0.3387, 0.6756, 0.9977], ["Si", 0.3417, 0.177, 0.0001], ["Si", 0.5057, 0.5083, 0.0], ["Si", 0.6674, 0.8374, 0.9992], ["Si", 0.5023, 0.0049, 0.9998], ["Si", 0.6694, 0.338, 0.0024], ["Si", 0.8394, 0.6726, 0.0006], ["Si", 0.8399, 0.1722, 0.9993], ["C", 0.1695, 0.6689, 0.0133], ["C", 0.3364, 0.0062, 0.0139], ["C", 0.1712, 0.1718, 0.0129], ["C", 0.3362, 0.5059, 0.0121], ["C", 0.5028, 0.8384, 0.014], ["C", 0.5045, 0.3403, 0.0148], ["C", 0.6724, 0.6731, 0.0136], ["C", 0.8382, 0.0038, 0.0126], ["C", 0.6709, 0.1708, 0.0135], ["C", 0.8376, 0.5048, 0.0138], ["C", 0.0032, 0.8392, 0.0143], ["C", 0.0051, 0.3385, 0.0132], ["Si", 0.1674, 0.6664, 0.0547], ["Si", 0.334, 0.0011, 0.0551], ["Si", 0.1669, 0.1674, 0.0545], ["Si", 0.3334, 0.5012, 0.054], ["Si", 0.5003, 0.8339, 0.0547], ["Si", 0.5003, 0.3343, 0.0555], ["Si", 0.6676, 0.6679, 0.0548], ["Si", 0.8344, 0.0006, 0.0543], ["Si", 0.6674, 0.1668, 0.0549], ["Si", 0.8343, 0.5009, 0.0551], ["Si", 0.0001, 0.8348, 0.0553], ["Si", 0.0012, 0.3344, 0.0545], ["C", 0.1667, 0.5, 0.0686], ["C", 0.3333, 0.8333, 0.0686], ["C", 0.1667, 1.0, 0.0686], ["C", 0.3333, 0.3333, 0.0686], ["C", 0.5, 0.6667, 0.0686], ["C", 0.5, 0.1667, 0.0686], ["C", 0.6667, 0.5, 0.0686], ["C", 0.8333, 0.8333, 0.0686], ["C", 0.6667, 1.0, 0.0686], ["C", 0.8333, 0.3333, 0.0686], ["C", 0.0, 0.6667, 0.0686], ["C", 0.0, 0.1667, 0.0686], ["Si", 0.1667, 0.5, 0.11], ["Si", 0.3333, 0.8333, 0.11], ["Si", 0.1667, 1.0, 0.11], ["Si", 0.3333, 0.3333, 0.11], ["Si", 0.5, 0.6667, 0.11], ["Si", 0.5, 0.1667, 0.11], ["Si", 0.6667, 0.5, 0.11], ["Si", 0.8333, 0.8333, 0.11], ["Si", 0.6667, 1.0, 0.11], ["Si", 0.8333, 0.3333, 0.11], ["Si", 0.0, 0.6667, 0.11], ["Si", 0.0, 0.1667, 0.11], ["C", 0.1667, 0.6667, 0.1238], ["C", 0.3333, 0.0, 0.1238], ["C", 0.1667, 0.1667, 0.1238], ["C", 0.3333, 0.5, 0.1238], ["C", 0.5, 0.8333, 0.1238], ["C", 0.5, 0.3333, 0.1238], ["C", 0.6667, 0.6667, 0.1238], ["C", 0.8333, 0.0, 0.1238], ["C", 0.6667, 0.1667, 0.1238], ["C", 0.8333, 0.5, 0.1238], ["C", 0.0, 0.8333, 0.1238], ["C", 0.0, 0.3333, 0.1238], ["Si", 0.1667, 0.6667, 0.165], ["Si", 0.3333, 0.0, 0.165], ["Si", 0.1667, 0.1667, 0.165], ["Si", 0.3333, 0.5, 0.165], ["Si", 0.5, 0.8333, 0.165], ["Si", 0.5, 0.3333, 0.165], ["Si", 0.6667, 0.6667, 0.165], ["Si", 0.8333, 0.0, 0.165], ["Si", 0.6667, 0.1667, 0.165], ["Si", 0.8333, 0.5, 0.165], ["Si", 0.0, 0.8333, 0.165], ["Si", 0.0, 0.3333, 0.165], ["C", 1.0, 0.5, 0.1786], ["C", 0.1667, 0.8333, 0.1786], ["C", 0.0, 0.0, 0.1786], ["C", 0.1667, 0.3333, 0.1786], ["C", 0.3333, 0.6667, 0.1786], ["C", 0.3333, 0.1667, 0.1786], ["C", 0.5, 0.5, 0.1786], ["C", 0.6667, 0.8333, 0.1786], ["C", 0.5, 1.0, 0.1786], ["C", 0.6667, 0.3333, 0.1786], ["C", 0.8333, 0.6667, 0.1786], ["C", 0.8333, 0.1667, 0.1786], ["Si", 1.0, 0.5, 0.22], ["Si", 0.1667, 0.8333, 0.22], ["Si", 0.0, 0.0, 0.22], ["Si", 0.1667, 0.3333, 0.22], ["Si", 0.3333, 0.6667, 0.22], ["Si", 0.3333, 0.1667, 0.22], ["Si", 0.5, 0.5, 0.22], ["Si", 0.6667, 0.8333, 0.22], ["Si", 0.5, 1.0, 0.22], ["Si", 0.6667, 0.3333, 0.22], ["Si", 0.8333, 0.6667, 0.22], ["Si", 0.8333, 0.1667, 0.22], ["C", 0.1667, 0.6667, 0.2337], ["C", 0.3333, 0.0, 0.2337], ["C", 0.1667, 0.1667, 0.2337], ["C", 0.3333, 0.5, 0.2337], ["C", 0.5, 0.8333, 0.2337], ["C", 0.5, 0.3333, 0.2337], ["C", 0.6667, 0.6667, 0.2337], ["C", 0.8333, 0.0, 0.2337], ["C", 0.6667, 0.1667, 0.2337], ["C", 0.8333, 0.5, 0.2337], ["C", 0.0, 0.8333, 0.2337], ["C", 0.0, 0.3333, 0.2337], ["H", 0.1667, 0.6667, 0.2571], ["H", 0.3333, 0.0, 0.2571], ["H", 0.1667, 0.1667, 0.2571], ["H", 0.3333, 0.5, 0.2571], ["H", 0.5, 0.8333, 0.2571], ["H", 0.5, 0.3333, 0.2571], ["H", 0.6667, 0.6667, 0.2571], ["H", 0.8333, 0.0, 0.2571], ["H", 0.6667, 0.1667, 0.2571], ["H", 0.8333, 0.5, 0.2571], ["H", 0.0, 0.8333, 0.2571], ["H", 0.0, 0.3333, 0.2571], ["O", 0.1938, 0.8343, 0.9131], ["N", 0.2024, 0.3223, 0.8186], ["O", 0.9086, 0.9423, 0.6919], ["O", 0.5188, 0.506, 0.9648], ["O", 0.8727, 0.2411, 0.9055], ["Zr", 0.4771, 0.0038, 0.8211], ["O", 0.3234, 0.1669, 0.6341], ["O", 0.9929, 0.5004, 0.6333], ["N", 0.8313, 0.6675, 0.693], ["O", 0.3176, 0.8699, 0.8524], ["O", 0.16, 0.8821, 0.6905], ["O", 0.6512, 0.8163, 0.6339], ["Zr", 0.7506, 0.1308, 0.7742], ["Al", 0.4484, 0.4597, 0.7355], ["N", 0.8536, 0.1855, 0.962], ["Al", 0.6294, 0.3171, 0.7301], ["Zr", 0.1131, 0.2817, 0.7748], ["O", 0.159, 0.325, 0.6351], ["N", 0.5692, 0.4095, 0.9088], ["N", 0.6114, 0.8182, 0.6904], ["Zr", 0.3101, 0.8614, 0.6613], ["N", 0.5376, 0.9236, 0.9082], ["O", 0.0487, 0.9997, 0.8221], ["Al", 0.8911, 0.637, 0.8248], ["N", 0.6963, 0.9283, 0.7506], ["Zr", 0.3668, 0.3198, 0.8906], ["Zr", 0.9838, 0.8299, 0.6674], ["N", 0.3296, 0.0866, 0.8035], ["N", 0.2082, 0.6714, 0.6889], ["Al", 0.6815, 0.5661, 0.7778], ["O", 0.4554, 0.0118, 0.6903], ["O", 0.3774, 0.2623, 0.8498], ["N", 0.657, 0.8334, 0.9617], ["O", 0.8966, 0.2746, 0.8468], ["O", 0.3512, 0.7004, 0.9625], ["Zr", 0.818, 0.8371, 0.9388], ["O", 0.7696, 0.941, 0.8537], ["O", 0.5288, 0.6706, 0.8115], ["O", 0.8845, 0.4968, 0.908], ["N", 0.4873, 0.0, 0.6346], ["O", 0.6705, 0.345, 0.6341], ["Zr", 0.7269, 0.0488, 0.8853], ["Al", 0.2132, 0.7237, 0.8286], ["Al", 0.268, 0.137, 0.7347], ["O", 0.0746, 0.7595, 0.8191], ["O", 0.8732, 0.4842, 0.8065], ["Al", 0.9183, 0.4887, 0.7691], ["O", 0.1464, 0.8366, 0.6334], ["O", 0.5366, 0.522, 0.6985], ["O", 0.2531, 0.966, 0.7453], ["N", 0.4568, 0.2873, 0.7463], ["O", 0.4984, 0.0009, 0.9642], ["O", 0.3982, 0.7991, 0.7397], ["Zr", 0.7384, 0.3138, 0.8386], ["O", 0.6275, 0.9514, 0.8035], ["Zr", 0.5825, 0.968, 0.7172], ["Zr", 0.1386, 0.9358, 0.7842], ["Zr", 0.7279, 0.7613, 0.7169], ["N", 0.1233, 0.1044, 0.7623], ["Zr", 0.4229, 0.4763, 0.8276], ["O", 0.8517, 0.7146, 0.9082], ["O", 0.1478, 0.277, 0.8949], ["N", 0.586, 0.1155, 0.8599], ["O", 0.1573, 0.5609, 0.846], ["O", 0.8626, 0.9962, 0.9102], ["O", 0.3694, 0.4918, 0.8677], ["O", 0.8134, 0.7151, 0.801], ["N", 0.32, 0.6691, 0.6369], ["Zr", 0.3048, 0.299, 0.6628], ["Al", 0.5059, 0.8546, 0.9472], ["O", 0.6492, 0.167, 0.7393], ["Zr", 0.5113, 0.7682, 0.7741], ["Al", 0.2257, 0.1554, 0.8261], ["Zr", 0.2011, 0.7714, 0.7265], ["O", 0.7519, 0.4698, 0.7542], ["O", 0.0532, 0.6603, 0.7568], ["Zr", 0.8246, 0.9267, 0.8155], ["O", 0.9698, 0.9798, 0.6353], ["N", 0.0174, 0.0062, 0.9584], ["Al", 0.5244, 0.3641, 0.9482], ["O", 0.2903, 0.4691, 0.6805], ["O", 0.2842, 0.4297, 0.7518], ["Zr", 0.1409, 0.5093, 0.6613], ["O", 0.8333, 0.6639, 0.6348], ["O", 0.1614, 0.3241, 0.9623], ["N", 0.9902, 0.5062, 0.961], ["N", 0.5929, 0.631, 0.753], ["Zr", 0.4748, 0.6471, 0.6639], ["O", 0.7465, 0.1086, 0.6897], ["O", 0.1605, 0.835, 0.9664], ["Zr", 0.7954, 0.9887, 0.6613], ["Zr", 0.0067, 0.1871, 0.9341], ["Zr", 0.8202, 0.3326, 0.9402], ["Zr", 0.1079, 0.3686, 0.8574], ["Zr", 0.3892, 0.9662, 0.8903], ["O", 0.3139, 0.1091, 0.9028], ["Zr", 0.6852, 0.507, 0.6669], ["O", 0.7758, 0.5291, 0.8548], ["O", 0.6632, 0.341, 0.9654], ["O", 0.3438, 0.7939, 0.8002], ["Zr", 0.6371, 0.1664, 0.6599], ["O", 0.9449, 0.3374, 0.7641], ["O", 0.6507, 0.3314, 0.6915], ["Al", 0.7511, 0.537, 0.8941], ["O", 0.259, 0.1928, 0.6991], ["O", 0.5565, 0.4242, 0.802], ["N", 0.3618, 0.1932, 0.962], ["N", 0.5031, 0.4928, 0.6393], ["Al", 0.4882, 0.2474, 0.7854], ["N", 0.6309, 0.2057, 0.8001], ["O", 0.859, 0.6866, 0.9642], ["Zr", 0.2139, 0.016, 0.9422], ["N", 0.8078, 0.1569, 0.636], ["O", 0.9111, 0.1192, 0.796], ["Zr", 0.0107, 0.6722, 0.9346]]}, "structure_after_r2scan": {"lattice_angstrom": [[9.228, 5.328, 0.0], [-9.228, 5.328, 0.0], [0.0, 0.0, 45.785]], "sites_fractional": [["Si", 0.9942, 0.4967, 0.5978], ["Si", 0.1602, 0.8317, 0.5972], ["Si", 0.9926, 0.9938, 0.5989], ["Si", 0.1629, 0.3281, 0.5993], ["Si", 0.3291, 0.6656, 0.5987], ["Si", 0.3301, 0.1637, 0.5992], ["Si", 0.4999, 0.4962, 0.6001], ["Si", 0.6611, 0.8284, 0.597], ["Si", 0.4956, 0.9971, 0.5982], ["Si", 0.6644, 0.3316, 0.5975], ["Si", 0.8307, 0.6632, 0.5986], ["Si", 0.8277, 0.1633, 0.5992], ["C", 0.1625, 0.665, 0.5848], ["C", 0.3287, 0.9978, 0.5847], ["C", 0.1616, 0.1617, 0.5858], ["C", 0.3314, 0.4972, 0.5862], ["C", 0.496, 0.8303, 0.5844], ["C", 0.4968, 0.3303, 0.5852], ["C", 0.6641, 0.6628, 0.585], ["C", 0.829, 0.9967, 0.5849], ["C", 0.6632, 0.165, 0.5844], ["C", 0.8298, 0.498, 0.5843], ["C", 0.9946, 0.8303, 0.5845], ["C", 0.9975, 0.3303, 0.5854], ["Si", 0.1662, 0.6664, 0.5435], ["Si", 0.3326, 1.0, 0.5436], ["Si", 0.1655, 0.1656, 0.544], ["Si", 0.3332, 0.4995, 0.5442], ["Si", 0.4991, 0.8327, 0.5434], ["Si", 0.4993, 0.3328, 0.5438], ["Si", 0.6661, 0.6655, 0.5437], ["Si", 0.8328, 0.9997, 0.5436], ["Si", 0.6661, 0.1664, 0.5435], ["Si", 0.8327, 0.4997, 0.5433], ["Si", 0.9988, 0.8328, 0.5434], ["Si", 0.9996, 0.3325, 0.5439], ["C", 0.1667, 0.5, 0.5299], ["C", 0.3333, 0.8333, 0.5299], ["C", 0.1667, 1.0, 0.5299], ["C", 0.3333, 0.3333, 0.5299], ["C", 0.5, 0.6667, 0.5299], ["C", 0.5, 0.1667, 0.5299], ["C", 0.6667, 0.5, 0.5299], ["C", 0.8333, 0.8333, 0.5299], ["C", 0.6667, 1.0, 0.5299], ["C", 0.8333, 0.3333, 0.5299], ["C", 0.0, 0.6667, 0.5299], ["C", 0.0, 0.1667, 0.5299], ["Si", 0.1667, 0.5, 0.4886], ["Si", 0.3333, 0.8333, 0.4886], ["Si", 0.1667, 1.0, 0.4886], ["Si", 0.3333, 0.3333, 0.4886], ["Si", 0.5, 0.6667, 0.4886], ["Si", 0.5, 0.1667, 0.4886], ["Si", 0.6667, 0.5, 0.4886], ["Si", 0.8333, 0.8333, 0.4886], ["Si", 0.6667, 1.0, 0.4886], ["Si", 0.8333, 0.3333, 0.4886], ["Si", 0.0, 0.6667, 0.4886], ["Si", 0.0, 0.1667, 0.4886], ["C", 0.1667, 0.6667, 0.4748], ["C", 0.3333, 0.0, 0.4748], ["C", 0.1667, 0.1667, 0.4748], ["C", 0.3333, 0.5, 0.4748], ["C", 0.5, 0.8333, 0.4748], ["C", 0.5, 0.3333, 0.4748], ["C", 0.6667, 0.6667, 0.4748], ["C", 0.8333, 0.0, 0.4748], ["C", 0.6667, 0.1667, 0.4748], ["C", 0.8333, 0.5, 0.4748], ["C", 0.0, 0.8333, 0.4748], ["C", 0.0, 0.3333, 0.4748], ["Si", 0.1667, 0.6667, 0.4335], ["Si", 0.3333, 0.0, 0.4335], ["Si", 0.1667, 0.1667, 0.4335], ["Si", 0.3333, 0.5, 0.4335], ["Si", 0.5, 0.8333, 0.4335], ["Si", 0.5, 0.3333, 0.4335], ["Si", 0.6667, 0.6667, 0.4335], ["Si", 0.8333, 0.0, 0.4335], ["Si", 0.6667, 0.1667, 0.4335], ["Si", 0.8333, 0.5, 0.4335], ["Si", 0.0, 0.8333, 0.4335], ["Si", 0.0, 0.3333, 0.4335], ["C", 1.0, 0.5, 0.4199], ["C", 0.1667, 0.8333, 0.4199], ["C", 0.0, 0.0, 0.4199], ["C", 0.1667, 0.3333, 0.4199], ["C", 0.3333, 0.6667, 0.4199], ["C", 0.3333, 0.1667, 0.4199], ["C", 0.5, 0.5, 0.4199], ["C", 0.6667, 0.8333, 0.4199], ["C", 0.5, 1.0, 0.4199], ["C", 0.6667, 0.3333, 0.4199], ["C", 0.8333, 0.6667, 0.4199], ["C", 0.8333, 0.1667, 0.4199], ["Si", 1.0, 0.5, 0.3786], ["Si", 0.1667, 0.8333, 0.3786], ["Si", 0.0, 0.0, 0.3786], ["Si", 0.1667, 0.3333, 0.3786], ["Si", 0.3333, 0.6667, 0.3786], ["Si", 0.3333, 0.1667, 0.3786], ["Si", 0.5, 0.5, 0.3786], ["Si", 0.6667, 0.8333, 0.3786], ["Si", 0.5, 1.0, 0.3786], ["Si", 0.6667, 0.3333, 0.3786], ["Si", 0.8333, 0.6667, 0.3786], ["Si", 0.8333, 0.1667, 0.3786], ["C", 0.1667, 0.6667, 0.3648], ["C", 0.3333, 0.0, 0.3648], ["C", 0.1667, 0.1667, 0.3648], ["C", 0.3333, 0.5, 0.3648], ["C", 0.5, 0.8333, 0.3648], ["C", 0.5, 0.3333, 0.3648], ["C", 0.6667, 0.6667, 0.3648], ["C", 0.8333, 0.0, 0.3648], ["C", 0.6667, 0.1667, 0.3648], ["C", 0.8333, 0.5, 0.3648], ["C", 0.0, 0.8333, 0.3648], ["C", 0.0, 0.3333, 0.3648], ["H", 0.1667, 0.6667, 0.3414], ["H", 0.3333, 0.0, 0.3414], ["H", 0.1667, 0.1667, 0.3414], ["H", 0.3333, 0.5, 0.3414], ["H", 0.5, 0.8333, 0.3414], ["H", 0.5, 0.3333, 0.3414], ["H", 0.6667, 0.6667, 0.3414], ["H", 0.8333, 0.0, 0.3414], ["H", 0.6667, 0.1667, 0.3414], ["H", 0.8333, 0.5, 0.3414], ["H", 0.0, 0.8333, 0.3414], ["H", 0.0, 0.3333, 0.3414], ["Si", 0.0026, 0.5002, 0.9992], ["Si", 0.1679, 0.8325, 0.0026], ["Si", 0.0068, 0.0029, 0.9988], ["Si", 0.1698, 0.3354, 0.9985], ["Si", 0.3387, 0.6725, 0.998], ["Si", 0.3402, 0.1743, 0.0001], ["Si", 0.5053, 0.5054, 0.0], ["Si", 0.6681, 0.835, 0.9995], ["Si", 0.5015, 0.0017, 0.9998], ["Si", 0.6688, 0.3352, 0.0026], ["Si", 0.8389, 0.6692, 0.0011], ["Si", 0.8395, 0.1691, 0.9996], ["C", 0.1695, 0.6663, 0.0134], ["C", 0.3354, 0.0032, 0.0136], ["C", 0.1707, 0.1696, 0.0131], ["C", 0.3361, 0.5034, 0.0121], ["C", 0.5028, 0.8362, 0.014], ["C", 0.5039, 0.3376, 0.0147], ["C", 0.6717, 0.67, 0.0137], ["C", 0.8383, 0.0013, 0.0128], ["C", 0.6698, 0.168, 0.0135], ["C", 0.8366, 0.5018, 0.014], ["C", 0.0029, 0.8363, 0.0145], ["C", 0.0047, 0.336, 0.0135], ["Si", 0.1673, 0.6658, 0.0548], ["Si", 0.3338, 0.0007, 0.055], ["Si", 0.1669, 0.1669, 0.0546], ["Si", 0.3334, 0.5007, 0.0541], ["Si", 0.5004, 0.8336, 0.0548], ["Si", 0.5001, 0.3339, 0.0555], ["Si", 0.6674, 0.6673, 0.0549], ["Si", 0.8345, 0.0002, 0.0545], ["Si", 0.6672, 0.1663, 0.0549], ["Si", 0.834, 0.5004, 0.0552], ["Si", 1.0, 0.8343, 0.0554], ["Si", 0.0011, 0.334, 0.0546], ["C", 0.1667, 0.5, 0.0686], ["C", 0.3333, 0.8333, 0.0686], ["C", 0.1667, 1.0, 0.0686], ["C", 0.3333, 0.3333, 0.0686], ["C", 0.5, 0.6667, 0.0686], ["C", 0.5, 0.1667, 0.0686], ["C", 0.6667, 0.5, 0.0686], ["C", 0.8333, 0.8333, 0.0686], ["C", 0.6667, 1.0, 0.0686], ["C", 0.8333, 0.3333, 0.0686], ["C", 0.0, 0.6667, 0.0686], ["C", 0.0, 0.1667, 0.0686], ["Si", 0.1667, 0.5, 0.11], ["Si", 0.3333, 0.8333, 0.11], ["Si", 0.1667, 1.0, 0.11], ["Si", 0.3333, 0.3333, 0.11], ["Si", 0.5, 0.6667, 0.11], ["Si", 0.5, 0.1667, 0.11], ["Si", 0.6667, 0.5, 0.11], ["Si", 0.8333, 0.8333, 0.11], ["Si", 0.6667, 1.0, 0.11], ["Si", 0.8333, 0.3333, 0.11], ["Si", 0.0, 0.6667, 0.11], ["Si", 0.0, 0.1667, 0.11], ["C", 0.1667, 0.6667, 0.1238], ["C", 0.3333, 0.0, 0.1238], ["C", 0.1667, 0.1667, 0.1238], ["C", 0.3333, 0.5, 0.1238], ["C", 0.5, 0.8333, 0.1238], ["C", 0.5, 0.3333, 0.1238], ["C", 0.6667, 0.6667, 0.1238], ["C", 0.8333, 0.0, 0.1238], ["C", 0.6667, 0.1667, 0.1238], ["C", 0.8333, 0.5, 0.1238], ["C", 0.0, 0.8333, 0.1238], ["C", 0.0, 0.3333, 0.1238], ["Si", 0.1667, 0.6667, 0.165], ["Si", 0.3333, 0.0, 0.165], ["Si", 0.1667, 0.1667, 0.165], ["Si", 0.3333, 0.5, 0.165], ["Si", 0.5, 0.8333, 0.165], ["Si", 0.5, 0.3333, 0.165], ["Si", 0.6667, 0.6667, 0.165], ["Si", 0.8333, 0.0, 0.165], ["Si", 0.6667, 0.1667, 0.165], ["Si", 0.8333, 0.5, 0.165], ["Si", 0.0, 0.8333, 0.165], ["Si", 0.0, 0.3333, 0.165], ["C", 1.0, 0.5, 0.1786], ["C", 0.1667, 0.8333, 0.1786], ["C", 0.0, 0.0, 0.1786], ["C", 0.1667, 0.3333, 0.1786], ["C", 0.3333, 0.6667, 0.1786], ["C", 0.3333, 0.1667, 0.1786], ["C", 0.5, 0.5, 0.1786], ["C", 0.6667, 0.8333, 0.1786], ["C", 0.5, 1.0, 0.1786], ["C", 0.6667, 0.3333, 0.1786], ["C", 0.8333, 0.6667, 0.1786], ["C", 0.8333, 0.1667, 0.1786], ["Si", 1.0, 0.5, 0.22], ["Si", 0.1667, 0.8333, 0.22], ["Si", 0.0, 0.0, 0.22], ["Si", 0.1667, 0.3333, 0.22], ["Si", 0.3333, 0.6667, 0.22], ["Si", 0.3333, 0.1667, 0.22], ["Si", 0.5, 0.5, 0.22], ["Si", 0.6667, 0.8333, 0.22], ["Si", 0.5, 1.0, 0.22], ["Si", 0.6667, 0.3333, 0.22], ["Si", 0.8333, 0.6667, 0.22], ["Si", 0.8333, 0.1667, 0.22], ["C", 0.1667, 0.6667, 0.2337], ["C", 0.3333, 0.0, 0.2337], ["C", 0.1667, 0.1667, 0.2337], ["C", 0.3333, 0.5, 0.2337], ["C", 0.5, 0.8333, 0.2337], ["C", 0.5, 0.3333, 0.2337], ["C", 0.6667, 0.6667, 0.2337], ["C", 0.8333, 0.0, 0.2337], ["C", 0.6667, 0.1667, 0.2337], ["C", 0.8333, 0.5, 0.2337], ["C", 0.0, 0.8333, 0.2337], ["C", 0.0, 0.3333, 0.2337], ["H", 0.1667, 0.6667, 0.2571], ["H", 0.3333, 0.0, 0.2571], ["H", 0.1667, 0.1667, 0.2571], ["H", 0.3333, 0.5, 0.2571], ["H", 0.5, 0.8333, 0.2571], ["H", 0.5, 0.3333, 0.2571], ["H", 0.6667, 0.6667, 0.2571], ["H", 0.8333, 0.0, 0.2571], ["H", 0.6667, 0.1667, 0.2571], ["H", 0.8333, 0.5, 0.2571], ["H", 0.0, 0.8333, 0.2571], ["H", 0.0, 0.3333, 0.2571], ["O", 0.1985, 0.8207, 0.9133], ["N", 0.2049, 0.2973, 0.8176], ["O", 0.9179, 0.9416, 0.6917], ["O", 0.5181, 0.5007, 0.9648], ["O", 0.8708, 0.2286, 0.9061], ["Zr", 0.4848, 0.9823, 0.821], ["O", 0.3295, 0.1717, 0.635], ["O", 0.9922, 0.4974, 0.6334], ["N", 0.8255, 0.6603, 0.6931], ["O", 0.3272, 0.8453, 0.8523], ["O", 0.1589, 0.8725, 0.6914], ["O", 0.652, 0.8166, 0.6333], ["Zr", 0.7579, 0.1128, 0.774], ["Al", 0.4523, 0.4336, 0.7336], ["N", 0.8515, 0.1783, 0.9623], ["Al", 0.6387, 0.3003, 0.7294], ["Zr", 0.1188, 0.2588, 0.7737], ["O", 0.1673, 0.3273, 0.6358], ["N", 0.5705, 0.3996, 0.9089], ["N", 0.6176, 0.8003, 0.6912], ["Zr", 0.3075, 0.8538, 0.6611], ["N", 0.5437, 0.9139, 0.9084], ["O", 0.0555, 0.9781, 0.8222], ["Al", 0.8943, 0.6169, 0.8242], ["N", 0.7015, 0.9128, 0.7498], ["Zr", 0.3689, 0.3035, 0.8904], ["Zr", 0.9858, 0.8219, 0.6673], ["N", 0.3388, 0.0664, 0.8037], ["N", 0.1941, 0.6573, 0.6881], ["Al", 0.6846, 0.5461, 0.7762], ["O", 0.4527, 0.9939, 0.6914], ["O", 0.3787, 0.2401, 0.8499], ["N", 0.6604, 0.8313, 0.9621], ["O", 0.8984, 0.2508, 0.8478], ["O", 0.3527, 0.6956, 0.9627], ["Zr", 0.8174, 0.8275, 0.9393], ["O", 0.7766, 0.9238, 0.8534], ["O", 0.5186, 0.6414, 0.8093], ["O", 0.8846, 0.486, 0.9081], ["N", 0.4868, 0.9956, 0.6351], ["O", 0.6706, 0.337, 0.634], ["Zr", 0.7351, 0.0369, 0.8851], ["Al", 0.218, 0.704, 0.828], ["Al", 0.2736, 0.117, 0.7342], ["O", 0.0786, 0.7408, 0.8195], ["O", 0.8798, 0.465, 0.8064], ["Al", 0.9259, 0.4717, 0.769], ["O", 0.1478, 0.835, 0.6335], ["O", 0.5109, 0.4518, 0.6949], ["O", 0.2638, 0.9491, 0.7455], ["N", 0.4643, 0.2649, 0.746], ["O", 0.4957, 0.9945, 0.9641], ["O", 0.4018, 0.7776, 0.7389], ["Zr", 0.7441, 0.2955, 0.8387], ["O", 0.6339, 0.9284, 0.8027], ["Zr", 0.5831, 0.9526, 0.7166], ["Zr", 0.15, 0.9119, 0.7842], ["Zr", 0.7494, 0.7726, 0.7184], ["N", 0.1297, 0.0793, 0.763], ["Zr", 0.4251, 0.4508, 0.8263], ["O", 0.8496, 0.7028, 0.9083], ["O", 0.1507, 0.2625, 0.8954], ["N", 0.5896, 0.0997, 0.8598], ["O", 0.1568, 0.5373, 0.8441], ["O", 0.8661, 0.9858, 0.9103], ["O", 0.3682, 0.4698, 0.866], ["O", 0.8141, 0.6935, 0.8004], ["N", 0.3234, 0.6702, 0.637], ["Zr", 0.3189, 0.303, 0.6656], ["Al", 0.508, 0.8493, 0.9476], ["O", 0.6544, 0.1483, 0.7396], ["Zr", 0.5147, 0.7469, 0.7725], ["Al", 0.2319, 0.133, 0.8256], ["Zr", 0.2048, 0.7542, 0.7262], ["O", 0.7592, 0.4498, 0.754], ["O", 0.0595, 0.6483, 0.7579], ["Zr", 0.8356, 0.9093, 0.8157], ["O", 0.9717, 0.9744, 0.6352], ["N", 0.018, 0.9998, 0.9588], ["Al", 0.5238, 0.3588, 0.9484], ["O", 0.3001, 0.4763, 0.6805], ["O", 0.2912, 0.4051, 0.7515], ["Zr", 0.1417, 0.4996, 0.6599], ["O", 0.834, 0.6601, 0.6349], ["O", 0.1589, 0.3197, 0.9628], ["N", 0.9853, 0.4979, 0.9614], ["N", 0.5982, 0.6107, 0.7502], ["Zr", 0.4808, 0.6457, 0.6615], ["O", 0.7452, 0.091, 0.6892], ["O", 0.1575, 0.8276, 0.9665], ["Zr", 0.8015, 0.9813, 0.6604], ["Zr", 0.0068, 0.1796, 0.9351], ["Zr", 0.8169, 0.3236, 0.9401], ["Zr", 0.1153, 0.3492, 0.8566], ["Zr", 0.3916, 0.9484, 0.8901], ["O", 0.3199, 0.0954, 0.9029], ["Zr", 0.6873, 0.4946, 0.6667], ["O", 0.7792, 0.5125, 0.8545], ["O", 0.6623, 0.3356, 0.9656], ["O", 0.3457, 0.7767, 0.7991], ["Zr", 0.6445, 0.1597, 0.6591], ["O", 0.9524, 0.3203, 0.7639], ["O", 0.6764, 0.324, 0.6915], ["Al", 0.7529, 0.5261, 0.8937], ["O", 0.2542, 0.1814, 0.7003], ["O", 0.5628, 0.4037, 0.801], ["N", 0.3591, 0.1887, 0.9619], ["N", 0.511, 0.4947, 0.6386], ["Al", 0.4972, 0.226, 0.7849], ["N", 0.6379, 0.1838, 0.8003], ["O", 0.8585, 0.6814, 0.9646], ["Zr", 0.2182, 0.0083, 0.9421], ["N", 0.813, 0.1524, 0.6363], ["O", 0.9174, 0.0994, 0.7953], ["Zr", 0.0107, 0.6633, 0.9348]]}, "definitions": "The barrier for holes is the channel's valence edge less the insulator's, and that for electrons is the insulator's conduction edge less the channel's. By our own rule, the glass's valence edge passes over one filled level for every 20 anions, which in oxides usually puts it 0.2 to 0.7 eV under the highest, and with nitrogen can put it further. Its conduction edge passes over up to as many empty levels that are spread over fewer than ten atoms.", "run_times": ["r²SCAN and HSE06 on the channel's crystal (8 atoms): 8 s on 16 vCPUs (Intel Xeon).", "melt, quench and vibrations of the glass with PET-MAD, 6 runs (107 atoms): 2,215 to 2,311 s each on 4 vCPUs (AMD EPYC).", "r²SCAN relaxation of the glass in the DFT code, 6 runs (107 atoms): 127 to 222 s each on 16 vCPUs (AMD EPYC, Intel Xeon).", "levels of the glass in the DFT code, once with HSE06 and twice with dielectric-dependent PBE0, 6 runs (107 atoms): 188 to 457 s each on 16 vCPUs (AMD EPYC, Intel Xeon).", "melt and quench of the insulator on the channel with PET-MAD, 10 runs (283 atoms): 1,359 to 3,996 s each on 16 vCPUs (AMD EPYC).", "r²SCAN relaxation of the stack in the DFT code, 10 runs (379 atoms): 207 to 467 s each on 16 vCPUs (AMD EPYC, Intel Xeon)."]}